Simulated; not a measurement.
{"material": "amorphous TiO₂", "defect": "Si in place of Ti", "method": "These results are calculated by density functional theory, in the hybrid HSE06 unless a key names another functional. The film is modelled by 6 periodic cells, with no surface, which were chosen from 8 for a low energy and a wide gap. First the learned potential PET-MAD-S 1.6 quenched them from the melt at about 50 K/ps, with springs to keep hot anions from pairing. r²SCAN then aged each by keeping whichever of over 100 local disturbances lowered it, and r²SCAN+rVV10 relaxed it to zero stress. Plain r²SCAN then relaxed its atoms once more. Each site is a random Ti atom of a cell. The film only relaxes about the defect, and isn't melted or annealed with it, so an impurity that was there during growth may be bonded otherwise. Our plane-wave PAW DFT code relaxed each charge at fixed volume and spin, first in r²SCAN (500 eV) from distorted starts and from the neighbouring charges' structures, and then in HSE06 (450 eV) from the best of those, at Γ. Spin–orbit coupling and zero-point motion are left out. Charged cells have Kumagai and Oba's correction, and vertical levels that of Gake et al., both in our own code, with the film's dielectric constants from perturbation theory in r²SCAN, at Γ in one to three of its cells.", "known_error": "In our tests, mostly on vacancies, H and main-group guests in oxides and nitrides, a site's thermodynamic level in HSE06 moved by 0.05 eV in VASP at the same structures (root mean square), by 0.2 in a cell four times as large, and by 0.2 with 60% more starts, which moved a mean of six sites by 0.1. Most hardly moved, and a few by 1 eV or more. Those starts moved HSE06's vertical levels by 0.4 eV, and formation energies in both HSE06 and r²SCAN by 0.2, apart from two sites in Si₃N₄. Where we compared them, HSE06's gaps of such cells lay from about 1.5 eV under measured ones (SiO₂ and AlN) to about 1 over (Nb₂O₅), so whether a level near an edge is in a real film's gap isn't settled.", "check_against_measurements": "In HSE06, eleven vertical levels in amorphous oxides were 0.9 eV from measured absorption, photoemission and detrapping energies (root mean square), which misses our bar of 0.6, though an absorption also has the attraction that these leave out. The error in a change was 1.2 eV, against 2.1 for predicting none. HSE06's thermodynamic levels in two silicate glasses failed against redox potentials in melts: under 80% of pairs were in order, and changes were worse than predicting none. A melt compensates each charge and these cells don't, and the errors follow the defect's charge, by about 1 eV for each unit.", "definitions": "A level is the Fermi level at which two relaxed charges are equal in energy, whatever barrier lies between them. A vertical level keeps the atoms of its first charge, and has no attraction between electron and hole. Each method's edges are its own highest filled and lowest empty levels of the same cell with nothing added. They can be tail states, and they and the film's own traps can lie on the miscoordinated atoms that a fast quench leaves. U is the level at which a charge gains an electron less that at which it loses one. It is given only at sites where every carrier is on or beside the defect, and the spin on the Si changes in both steps with no bond between anions made or broken, so its mean needn't be the difference of the mean levels. A carrier counts as spread if under about half of it lies in a sphere of 15 atoms' volume. So small a cell can't hold a shallow, hydrogen-like state. A state with no unpaired electron is spin-restricted. Each method has its own state of each charge, which is the lowest that it found, except that one with a spread carrier has to be 0.7 eV lower to count, and one with a carrier trapped elsewhere 0.5 eV. Charges that weren't tried can be lower, as the film itself can trap further carriers. A bond is any contact within 0.45 Å of the covalent radii's sum that no third atom bridges at over 80°. Formation energies have the Fermi level at the method's own valence edge, and exchange atoms with Si and ω-Ti. They leave out what the glass itself gained, where undoing the defect shows a gain. If the Si held all the change, its formal valence would be the charge plus 4. An atom's spin or share is that in its Voronoi cell.", "charges_tried": ["+1", "0", "−1", "−2"], "site": "1 of 6", "place_angstrom": [10.35, 5.62, 4.93], "bonds_of_the_Ti_that_was_there_in_r2scan": "O at 1.88, O at 1.92, O at 1.92, O at 1.94, O at 1.95, O at 2.04 Å", "the_host_cells_atoms_by_number_of_bonds_in_r2scan": {"O": {"2": 14, "3": 55, "4": 3}, "Ti": {"4": 1, "5": 11, "6": 22, "7": 2}}, "structure_before_relaxing_made_from_the_r2scan_host": {"lattice_angstrom": [[10.664, 0.099, 0.021], [0.099, 10.546, 0.112], [0.021, 0.118, 11.075]], "positions_angstrom": {"O1": [8.8, 3.4, 10.56], "O2": [9.72, 7.33, 10.16], "O3": [4.75, 6.49, 8.78], "O4": [3.1, 1.81, 10.62], "O5": [5.94, 9.86, 2.09], "O6": [5.13, 2.06, 8.07], "O7": [6.82, 10.5, 8.27], "O8": [3.29, 4.92, 2.75], "O9": [7.16, 10.32, 5.16], "O10": [10.29, 5.09, 1.02], "O11": [1.79, 2.48, 8.04], "O12": [2.86, 7.14, 7.31], "O13": [4.77, 0.85, 5.67], "O14": [10.26, 10.37, 5.11], "O15": [7.7, 7.9, 4.35], "O16": [4.46, 7.49, 2.28], "O17": [3.17, 9.18, 0.49], "O18": [6.52, 1.99, 11.0], "O19": [8.03, 10.03, 11.21], "O20": [10.56, 7.24, 7.83], "O21": [1.97, 7.42, 9.89], "O22": [2.68, 9.36, 2.98], "O23": [3.44, 0.05, 8.22], "O24": [3.84, 6.53, 4.94], "O25": [1.55, 10.35, 9.68], "O26": [4.18, 1.03, 3.21], "O27": [5.15, 9.0, 4.48], "O28": [8.65, 10.0, 3.05], "O29": [1.54, 6.83, 1.8], "O30": [9.84, 3.79, 7.91], "O31": [1.67, 1.27, 3.7], "O32": [7.6, 3.96, 4.65], "O33": [9.68, 2.14, 3.57], "O34": [9.09, 7.87, 1.73], "O35": [2.23, 4.7, 11.14], "O36": [9.08, 6.11, 3.54], "O37": [8.79, 5.57, 6.03], "O38": [9.51, 9.46, 8.94], "O39": [1.17, 9.17, 7.6], "O40": [0.3, 9.16, 2.86], "O41": [4.83, 3.27, 4.34], "O42": [8.1, 3.45, 1.87], "O43": [4.47, 4.78, 6.66], "O44": [0.3, 9.07, 0.34], "O45": [8.47, 1.62, 6.17], "O46": [6.2, 7.94, 11.08], "O47": [2.41, 3.32, 5.16], "O48": [3.74, 4.14, 9.2], "O49": [6.92, 1.63, 3.42], "O50": [5.19, 10.28, 10.47], "O51": [0.47, 2.68, 10.43], "O52": [5.61, 3.86, 1.54], "O53": [7.49, 5.64, 0.33], "O54": [6.21, 4.44, 9.73], "O55": [10.56, 7.53, 4.98], "O56": [2.18, 8.62, 5.2], "O57": [6.32, 6.72, 5.97], "O58": [9.71, 1.13, 1.04], "O59": [5.24, 8.75, 7.02], "O60": [1.5, 4.92, 8.7], "O61": [6.12, 5.5, 3.34], "O62": [4.41, 6.05, 11.19], "O63": [0.78, 4.79, 3.56], "O64": [0.85, 3.05, 1.94], "O65": [8.29, 8.88, 6.92], "O66": [8.31, 1.38, 9.09], "O67": [10.45, 3.67, 5.52], "O68": [1.2, 5.61, 6.14], "O69": [10.38, 1.09, 7.86], "O70": [7.39, 6.85, 8.74], "O71": [2.15, 0.57, 5.9], "O72": [7.06, 3.81, 7.34], "Ti73": [9.82, 2.92, 1.1], "Ti74": [3.1, 5.91, 9.79], "Ti75": [6.64, 3.42, 3.13], "Ti76": [5.33, 3.8, 8.12], "Ti77": [3.32, 10.65, 10.24], "Ti78": [4.73, 5.55, 1.94], "Ti79": [8.93, 7.76, 8.34], "Ti80": [7.44, 5.97, 4.61], "Ti81": [0.98, 4.05, 7.27], "Ti82": [3.41, 1.68, 4.71], "Ti83": [3.72, 8.1, 3.95], "Ti84": [9.38, 8.11, 3.58], "Ti85": [5.81, 10.7, 3.7], "Ti86": [1.64, 8.59, 1.57], "Ti87": [0.62, 2.85, 3.87], "Ti88": [0.65, 8.61, 9.5], "Ti89": [4.6, 6.89, 6.95], "Ti90": [1.29, 10.05, 4.34], "Ti91": [9.83, 2.5, 9.2], "Ti92": [6.24, 6.41, 10.04], "Ti93": [1.54, 0.41, 7.6], "Ti94": [1.39, 4.95, 1.73], "Ti95": [1.28, 7.54, 6.52], "Ti96": [9.12, 6.42, 0.58], "Ti97": [3.77, 4.58, 4.9], "Ti98": [5.05, 0.29, 7.38], "Ti99": [9.4, 9.91, 1.3], "Ti100": [5.06, 8.83, 0.93], "Ti101": [8.68, 0.77, 4.37], "Ti102": [2.23, 3.2, 9.84], "Ti103": [8.46, 3.6, 6.33], "Ti104": [6.75, 8.65, 5.86], "Ti105": [7.0, 3.58, 0.18], "Ti106": [6.84, 0.49, 10.09], "Ti107": [8.76, 10.77, 7.73], "Si108": [10.35, 5.62, 4.93]}}, "gap_in_hse06_ev": 4.27, "gap_in_r2scan_ev": 3.01, "levels": [{"charges": "+1/0", "above_valence_edge_in_hse06_ev": 1.28, "below_conduction_edge_in_hse06_ev": 2.99, "above_valence_edge_in_r2scan_ev": 0.19, "notes_on_hse06": ["Here a carrier lies mainly on the film's atoms beyond the defect's first neighbours at charge +1, in a trap that the film has anyway or that the defect made."]}, {"charges": "0/−1", "above_valence_edge_in_hse06_ev": 3.51, "below_conduction_edge_in_hse06_ev": 0.76, "above_valence_edge_in_r2scan_ev": 2.94, "notes_on_hse06": ["Here a carrier lies mainly on the film's atoms beyond the defect's first neighbours at charge −1, in a trap that the film has anyway or that the defect made."]}, {"charges": "−1/−2", "above_valence_edge_in_hse06_ev": 3.72, "below_conduction_edge_in_hse06_ev": 0.55, "above_valence_edge_in_r2scan_ev": 3.06, "notes_on_hse06": ["Here a carrier lies mainly on the film's atoms beyond the defect's first neighbours at charge −1 and −2, in a trap that the film has anyway or that the defect made."]}], "states_in_hse06": [{"charge": "+1", "unpaired_electrons": 1, "carriers": "some trapped elsewhere in the film", "lowest_of_the_charges_tried_at_fermi_levels": "below 1.28 eV", "formation_energy_in_r2scan_ev": 1.2, "correction_included_in_hse06_ev": -0.07, "bonds_of_the_added_Si": "O at 1.67, O at 1.67, O at 1.68, O at 1.78, O at 1.81 Å", "atoms_with_most_spin": [{"atom": "O60", "spin": 0.62, "from_the_added_atom_angstrom": 4.5, "bonds": "Ti at 2.03, Ti at 2.11, Ti at 2.15 Å"}, {"atom": "O48", "spin": 0.41, "from_the_added_atom_angstrom": 6.1, "bonds": "Ti at 1.93, Ti at 1.99, Ti at 2.09 Å"}], "other_minima": [{"uncorrected_energy_over_this_in_hse06_ev": 0.5, "unpaired_electrons": 1, "carriers": "on or beside the defect"}, {"uncorrected_energy_over_this_in_hse06_ev": 0.67, "unpaired_electrons": 1}], "unpaired_electrons_tried_in_either_method": [1], "starts": {"HSE06": 4, "r²SCAN": 10}, "largest_force_ev_per_angstrom": 0.026, "relaxed_positions_of_atoms_that_moved_over_0.15_angstrom": {"O12": [2.85, 7.03, 7.2], "O37": [9.08, 5.39, 5.8], "O43": [4.64, 4.82, 6.68], "O47": [2.55, 3.37, 5.47], "O60": [1.81, 4.88, 8.64], "O63": [0.58, 4.75, 3.72], "O67": [10.64, 3.16, 5.67], "O68": [0.94, 5.51, 6.07], "O72": [7.21, 3.8, 7.34], "Ti76": [5.47, 3.81, 8.08], "Ti81": [1.05, 3.81, 6.94], "Ti87": [0.48, 2.76, 3.83], "Si108": [10.38, 5.8, 4.81]}}, {"charge": "0", "unpaired_electrons": 0, "lowest_of_the_charges_tried_at_fermi_levels": "above 1.28 eV and below 3.51 eV", "formation_energy_in_r2scan_ev": 1.4, "bonds_of_the_added_Si": "O at 1.66, O at 1.67, O at 1.68, O at 1.77, O at 1.82 Å", "other_minima": [{"uncorrected_energy_over_this_in_hse06_ev": 0.12, "unpaired_electrons": 0}], "unpaired_electrons_tried_in_either_method": [0], "starts": {"HSE06": 4, "r²SCAN": 11}, "largest_force_ev_per_angstrom": 0.021, "relaxed_positions_of_atoms_that_moved_over_0.15_angstrom": {"O12": [2.8, 6.84, 7.38], "O20": [10.41, 7.21, 7.61], "O26": [4.09, 1.04, 3.35], "O37": [9.11, 5.38, 5.79], "O41": [4.96, 3.44, 4.23], "O47": [2.55, 3.28, 5.3], "O55": [10.63, 7.42, 4.86], "O61": [6.3, 5.61, 3.23], "O62": [4.61, 5.99, 11.28], "O63": [0.55, 4.71, 3.7], "O67": [10.62, 3.17, 5.68], "O68": [1.01, 5.5, 6.01], "Ti74": [2.85, 6.02, 9.08], "Ti81": [0.96, 3.82, 7.05], "Ti82": [3.26, 1.57, 4.85], "Ti87": [0.47, 2.75, 3.88], "Ti89": [4.75, 6.83, 6.85], "Ti98": [5.05, 0.42, 7.46], "Si108": [10.4, 5.77, 4.8]}}, {"charge": "−1", "unpaired_electrons": 1, "carriers": "some trapped elsewhere in the film", "lowest_of_the_charges_tried_at_fermi_levels": "above 3.51 eV and below 3.72 eV", "formation_energy_in_r2scan_ev": 4.34, "correction_included_in_hse06_ev": 0.12, "bonds_of_the_added_Si": "O at 1.66, O at 1.67, O at 1.67, O at 1.78, O at 1.82 Å", "atoms_with_most_spin": [{"atom": "Ti89", "spin": 0.85, "from_the_added_atom_angstrom": 5.5, "bonds": "O at 1.93, O at 1.98, O at 2.06, O at 2.10, O at 2.12, O at 2.21 Å"}], "other_minima": [{"uncorrected_energy_over_this_in_hse06_ev": 0.11, "unpaired_electrons": 1}], "unpaired_electrons_tried_in_either_method": [1], "starts": {"HSE06": 3, "r²SCAN": 9}, "largest_force_ev_per_angstrom": 0.041, "relaxed_positions_of_atoms_that_moved_over_0.15_angstrom": {"O12": [2.76, 6.81, 7.41], "O13": [4.71, 0.95, 5.82], "O14": [10.2, 10.22, 5.1], "O20": [10.39, 7.2, 7.61], "O31": [1.55, 1.14, 3.76], "O37": [9.12, 5.39, 5.8], "O41": [5.03, 3.49, 4.18], "O47": [2.53, 3.2, 5.1], "O55": [10.66, 7.42, 4.87], "O61": [6.35, 5.65, 3.2], "O62": [4.6, 5.98, 11.3], "O63": [0.57, 4.71, 3.71], "O67": [10.63, 3.18, 5.7], "O68": [1.02, 5.49, 6.02], "O71": [2.11, 0.4, 5.93], "Ti74": [2.87, 6.04, 9.15], "Ti80": [7.54, 5.97, 4.49], "Ti81": [0.89, 3.88, 7.14], "Ti82": [3.24, 1.5, 4.84], "Ti89": [4.72, 6.74, 6.82], "Si108": [10.42, 5.77, 4.81]}}, {"charge": "−2", "unpaired_electrons": 2, "carriers": "some trapped elsewhere in the film", "lowest_of_the_charges_tried_at_fermi_levels": "above 3.72 eV", "formation_energy_in_r2scan_ev": 7.4, "correction_included_in_hse06_ev": 0.3, "bonds_of_the_added_Si": "O at 1.67, O at 1.67, O at 1.67, O at 1.78, O at 1.82 Å", "atoms_with_most_spin": [{"atom": "Ti107", "spin": 0.87, "from_the_added_atom_angstrom": 5.8, "bonds": "O at 1.98, O at 2.04, O at 2.05, O at 2.11, O at 2.12, O at 2.13 Å"}, {"atom": "Ti74", "spin": 0.83, "from_the_added_atom_angstrom": 5.9, "bonds": "O at 1.96, O at 2.07, O at 2.08, O at 2.10, O at 2.12, O at 2.15, O at 2.51 Å"}], "other_minima": [{"uncorrected_energy_over_this_in_hse06_ev": 0.68, "unpaired_electrons": 0}], "unpaired_electrons_tried_in_either_method": [0, 2], "starts": {"HSE06": 3, "r²SCAN": 28}, "largest_force_ev_per_angstrom": 0.037, "relaxed_positions_of_atoms_that_moved_over_0.15_angstrom": {"O3": [4.88, 6.36, 8.68], "O12": [2.85, 6.95, 7.37], "O31": [1.53, 1.15, 3.75], "O37": [9.12, 5.45, 5.83], "O41": [5.05, 3.5, 4.21], "O47": [2.54, 3.23, 4.99], "O59": [5.22, 8.6, 6.97], "O61": [6.31, 5.65, 3.17], "O63": [0.58, 4.77, 3.73], "O67": [10.65, 3.24, 5.71], "O68": [1.01, 5.54, 6.05], "O72": [7.11, 3.93, 7.25], "Ti74": [3.05, 5.91, 9.65], "Ti82": [3.22, 1.51, 4.76], "Ti87": [0.55, 2.82, 4.0], "Si108": [10.41, 5.83, 4.84]}}]}